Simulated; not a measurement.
{"series": "Ions by the loss of NHtBu from SiClₙ(NHtBu), in the gas", "what_changes": "the number of Cl ligands, n", "about": "These values are gathered from the members' own records, and the series may have further members that aren't given here. A pair of members is compared in the methods that have both. The methods disagree on it if two put it in opposite orders, each by more than any stated margin, and it's otherwise too close to tell if one is within that margin. Signs are counted likewise. A percentage is null where the mean size is within the margin. Agreement between methods doesn't show that they're right.", "quantities": [{"quantity": "the threshold at 0 K of dissociative attachment, with the electron on what is lost, in eV", "methods_and_checks": ["A threshold is the least energy that an electron has to bring for the parts at rest, with no barrier or resonance calculated, and a negative one means that the step gives out energy. Single points in PySCF, in a triple-zeta basis with diffuse functions (quadruple zeta for CCSD(T)), on ωB97X-D3(BJ) structures, with a shared spin–orbit shift and, unless the value is vertical, zero-point energy. A member may never have been made. Each ion has the lowest form that any start reached. Other isomers weren't searched for, and may lie lower. Thresholds of attachment aren't checked against measurements."], "members": [{"member": "e⁻ + Si(NHtBu) → Si + NHtBu⁻", "ωB97M-V": 3.47, "PBE0-D3(BJ)": 3.53, "r²SCAN-D4": 3.44, "B2GP-PLYP-D3(BJ)": 3.46, "CCSD(T)": 3.36}, {"member": "e⁻ + SiCl2(NHtBu) → SiCl2 + NHtBu⁻", "ωB97M-V": 1.68, "PBE0-D3(BJ)": 2.03, "r²SCAN-D4": 2.01, "B2GP-PLYP-D3(BJ)": 1.9, "CCSD(T)": 1.74}, {"member": "e⁻ + SiCl3(NHtBu) → SiCl3 + NHtBu⁻", "ωB97M-V": 3.82, "PBE0-D3(BJ)": 3.67, "r²SCAN-D4": 3.49, "B2GP-PLYP-D3(BJ)": 3.75, "CCSD(T)": 3.74}], "agreement": {"margin": 0.05, "all methods": {"on_each_member's_sign": {"agree": 3, "disagree": 0}, "on_each_pair's_order": {"agree": 2, "disagree": 0, "too_close_to_tell": 1}}, "PBE0-D3(BJ) against ωB97M-V": {"on_each_member's_sign": {"agree": 3, "disagree": 0}, "on_each_pair's_order": {"agree": 3, "disagree": 0}, "mean_difference": 0.0867, "mean_absolute_difference_as_percent_of_the_mean_size": 6.2, "mean_absolute_difference_in_changes_between_members_as_percent_of_their_mean_size": 23.4}, "r²SCAN-D4 against ωB97M-V": {"on_each_member's_sign": {"agree": 3, "disagree": 0}, "on_each_pair's_order": {"agree": 2, "disagree": 0, "too_close_to_tell": 1}, "mean_difference": -0.01, "mean_absolute_difference_as_percent_of_the_mean_size": 7.7, "mean_absolute_difference_in_changes_between_members_as_percent_of_their_mean_size": 30.8}, "B2GP-PLYP-D3(BJ) against ωB97M-V": {"on_each_member's_sign": {"agree": 3, "disagree": 0}, "on_each_pair's_order": {"agree": 3, "disagree": 0}, "mean_difference": 0.0467, "mean_absolute_difference_as_percent_of_the_mean_size": 3.3, "mean_absolute_difference_in_changes_between_members_as_percent_of_their_mean_size": 13.6}, "CCSD(T) against ωB97M-V": {"on_each_member's_sign": {"agree": 3, "disagree": 0}, "on_each_pair's_order": {"agree": 3, "disagree": 0}, "mean_difference": -0.0433, "mean_absolute_difference_as_percent_of_the_mean_size": 2.8, "mean_absolute_difference_in_changes_between_members_as_percent_of_their_mean_size": 7.9}}}, {"quantity": "the threshold at 0 K of dissociative ionisation, in eV", "methods_and_checks": ["A threshold is the least energy that an electron has to bring for the parts at rest, with no barrier or resonance calculated, and a negative one means that the step gives out energy. Single points in PySCF, in a triple-zeta basis with diffuse functions (quadruple zeta for CCSD(T)), on ωB97X-D3(BJ) structures, with a shared spin–orbit shift and, unless the value is vertical, zero-point energy. A member may never have been made. Each ion has the lowest form that any start reached. Other isomers weren't searched for, and may lie lower. The check that follows covers only the members that are marked as within it. On 16 measured thresholds of dissociative ionisation (of halomethanes, three hydrides and three carbonyls), ωB97M-V is off by a mean of 0.25 eV (2.1%), which passes the limit of 3% that was set beforehand, as do its trends."], "members": [{"member": "e⁻ + Si(NHtBu) → Si⁺ + NHtBu + 2 e⁻", "ωB97M-V": 12.1, "PBE0-D3(BJ)": 12.33, "r²SCAN-D4": 12.37, "B2GP-PLYP-D3(BJ)": 12.18, "CCSD(T)": 12.29}, {"member": "e⁻ + SiCl2(NHtBu) → SiCl2⁺ + NHtBu + 2 e⁻", "ωB97M-V": 12.04, "PBE0-D3(BJ)": 12.09, "r²SCAN-D4": 11.97, "B2GP-PLYP-D3(BJ)": 12.12, "CCSD(T)": 12.18}, {"member": "e⁻ + SiCl3(NHtBu) → SiCl3⁺ + NHtBu + 2 e⁻", "ωB97M-V": 12.31, "PBE0-D3(BJ)": 12.23, "r²SCAN-D4": 12.1, "B2GP-PLYP-D3(BJ)": 12.31, "CCSD(T)": 12.38}], "agreement": {"margin": 0.05, "all methods": {"on_each_member's_sign": {"agree": 3, "disagree": 0}, "on_each_pair's_order": {"agree": 2, "disagree": 1}}, "PBE0-D3(BJ) against ωB97M-V": {"on_each_member's_sign": {"agree": 3, "disagree": 0}, "on_each_pair's_order": {"agree": 2, "disagree": 1}, "mean_difference": 0.0667, "mean_absolute_difference_as_percent_of_the_mean_size": 1.0, "mean_absolute_difference_in_changes_between_members_as_percent_of_their_mean_size": 114.8}, "r²SCAN-D4 against ωB97M-V": {"on_each_member's_sign": {"agree": 3, "disagree": 0}, "on_each_pair's_order": {"agree": 2, "disagree": 1}, "mean_difference": -0.00333, "mean_absolute_difference_as_percent_of_the_mean_size": 1.5, "mean_absolute_difference_in_changes_between_members_as_percent_of_their_mean_size": 177.8}, "B2GP-PLYP-D3(BJ) against ωB97M-V": {"on_each_member's_sign": {"agree": 3, "disagree": 0}, "on_each_pair's_order": {"agree": 3, "disagree": 0}, "mean_difference": 0.0533, "mean_absolute_difference_as_percent_of_the_mean_size": 0.4, "mean_absolute_difference_in_changes_between_members_as_percent_of_their_mean_size": 29.6}, "CCSD(T) against ωB97M-V": {"on_each_member's_sign": {"agree": 3, "disagree": 0}, "on_each_pair's_order": {"agree": 3, "disagree": 0}, "mean_difference": 0.133, "mean_absolute_difference_as_percent_of_the_mean_size": 1.1, "mean_absolute_difference_in_changes_between_members_as_percent_of_their_mean_size": 44.4}}}, {"quantity": "the threshold at 0 K of dissociative attachment, with the electron on what remains, in eV", "methods_and_checks": ["A threshold is the least energy that an electron has to bring for the parts at rest, with no barrier or resonance calculated, and a negative one means that the step gives out energy. Single points in PySCF, in a triple-zeta basis with diffuse functions (quadruple zeta for CCSD(T)), on ωB97X-D3(BJ) structures, with a shared spin–orbit shift and, unless the value is vertical, zero-point energy. A member may never have been made. Each ion has the lowest form that any start reached. Other isomers weren't searched for, and may lie lower. Thresholds of attachment aren't checked against measurements."], "members": [{"member": "e⁻ + Si(NHtBu) → Si⁻ + NHtBu", "ωB97M-V": 2.93, "PBE0-D3(BJ)": 2.69, "r²SCAN-D4": 2.55, "B2GP-PLYP-D3(BJ)": 2.93, "CCSD(T)": 2.77}, {"member": "e⁻ + SiCl2(NHtBu) → SiCl2⁻ + NHtBu", "ωB97M-V": 1.34, "PBE0-D3(BJ)": 1.33, "r²SCAN-D4": 1.3, "B2GP-PLYP-D3(BJ)": 1.45, "CCSD(T)": 1.39}, {"member": "e⁻ + SiCl3(NHtBu) → SiCl3⁻ + NHtBu", "ωB97M-V": 1.53, "PBE0-D3(BJ)": 1.48, "r²SCAN-D4": 1.43, "B2GP-PLYP-D3(BJ)": 1.63, "CCSD(T)": 1.63}], "agreement": {"margin": 0.05, "all methods": {"on_each_member's_sign": {"agree": 3, "disagree": 0}, "on_each_pair's_order": {"agree": 3, "disagree": 0}}, "PBE0-D3(BJ) against ωB97M-V": {"on_each_member's_sign": {"agree": 3, "disagree": 0}, "on_each_pair's_order": {"agree": 3, "disagree": 0}, "mean_difference": -0.1, "mean_absolute_difference_as_percent_of_the_mean_size": 5.2, "mean_absolute_difference_in_changes_between_members_as_percent_of_their_mean_size": 14.5}, "r²SCAN-D4 against ωB97M-V": {"on_each_member's_sign": {"agree": 3, "disagree": 0}, "on_each_pair's_order": {"agree": 3, "disagree": 0}, "mean_difference": -0.173, "mean_absolute_difference_as_percent_of_the_mean_size": 9.0, "mean_absolute_difference_in_changes_between_members_as_percent_of_their_mean_size": 21.4}, "B2GP-PLYP-D3(BJ) against ωB97M-V": {"on_each_member's_sign": {"agree": 3, "disagree": 0}, "on_each_pair's_order": {"agree": 3, "disagree": 0}, "mean_difference": 0.07, "mean_absolute_difference_as_percent_of_the_mean_size": 3.6, "mean_absolute_difference_in_changes_between_members_as_percent_of_their_mean_size": 6.9}, "CCSD(T) against ωB97M-V": {"on_each_member's_sign": {"agree": 3, "disagree": 0}, "on_each_pair's_order": {"agree": 3, "disagree": 0}, "mean_difference": -0.00333, "mean_absolute_difference_as_percent_of_the_mean_size": 5.3, "mean_absolute_difference_in_changes_between_members_as_percent_of_their_mean_size": 16.4}}}]}